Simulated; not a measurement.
{"formula": "Zn2SiO4", "space_group": "Imma", "property": "spin–orbit splittings at the band edges", "method": {"name": "r²SCAN with spin–orbit coupling", "program": "dft", "known_error": "In our tests on 11 semiconductors with no atom heavier than tellurium, r²SCAN's split-off energies were typically 5% under the measured ones (in Carrier and Wei, arXiv:cond-mat/0403409), while its gaps are usually too narrow, and its spin splittings have had only one test against measurement (Sakano et al., arXiv:1205.3005)."}, "notes": ["The bands, and so the gap, were made self-consistent with spin–orbit coupling, with no atom moved.", "The crystal has an inversion, which with time reversal keeps every level twofold, so no band's spins are split.", "Coordinates of k are in the reciprocal axes of the conventional cell.", "The remaining notes are on the crystal's structure and ground state.", "A real form can lie above another if it is made at high pressure or temperature. DFT can also misrank two forms, as r²SCAN puts rutile above anatase, and hcp Co above bcc.", "The gap in r²SCAN is typically 20 to 30% too narrow, by our tests."], "caution": "The crystal's structure or ground state is in some doubt; see the notes after the results.", "structure": {"cell": {"a": 5.736, "b": 11.498, "c": 8.389}, "sites": [["Zn", "4a", 0, 0, 0], ["Zn", "4e", 0, 0.25, 0.0303], ["Zn", "8g", 0.25, 0.6258, 0.25], ["Si", "8h", 0, 0.1208, 0.3828], ["O", "4e", 0, 0.25, 0.285], ["O", "4e", 0, 0.25, 0.7852], ["O", "8h", 0, 0.012, 0.2571], ["O", "16j", 0.2367, 0.123, 0.4916]], "relaxed_in": "r²SCAN", "starting_structure": "a measured one from the Crystallography Open Database"}, "values": {"r²SCAN_gap_without_the_coupling_eV": 2.98, "r²SCAN_gap_with_the_coupling_eV": 2.98, "valence_top_at": "zone-boundary point k = (0, 1, 0)", "conduction_bottom_at": "Γ", "valence_spin_splitting_meV": 0, "valence_spin_splitting_coefficient_α_eV_Å": 0, "conduction_spin_splitting_meV": 0, "conduction_spin_splitting_coefficient_α_eV_Å": 0}, "measured": ["Measured on Zn2SiO4 (willemite, R-3): band gap 5.4 eV."], "ground_state": {"method": "r²SCAN", "program": "dft", "energy_above_hull_meV_per_atom": 83, "magnetic_order": "none"}, "notes_on_the_results": {"notes": ["Without the coupling, neither edge is a threefold level that lies clear of the other bands, so no split-off energy is given.", "The remaining notes are on the crystal's structure and ground state.", "The crystal lies 83 meV per atom above another structure of this formula, a measured one (COD 9007627) in space group R-3."]}, "run_times": {"this_property": ["r²SCAN+SOC single point with band energies (28 atoms, 32 k-points, with a search for the band edges over many further k-points): 26 s on 16 vCPUs (AMD EPYC)."]}}